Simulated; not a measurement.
{"formula": "Eu2Cu6P5", "space_group": "I4/mmm", "property": "magnetic ground state among collinear orders", "method": {"name": "r²SCAN", "program": "dft", "known_error": "On compounds whose moments are Eu's in our tests, it told rightly whether a magnet has a net moment or is an antiferromagnet in 40 of 65, gave a net moment to 25 of the 51 antiferromagnets, and gave moments to all 6 that have no magnetic order. Its competing phases and elements may have used one too. Put on one zero, their energies agreed within 0.13 meV per atom in nine of ten, but about one magnetic run in fifty ended in another state."}, "notes": ["The moments are spins alone, and a site's is that within a sphere whose radius is about 0.4 of its atom's shortest bond.", "A label such as P2 counts that element's sites, in the structure's order.", "The polarisation is averaged over about 0.1 eV.", "Eu's filled 4f levels lie too high, and can add states of one spin at the Fermi level, so the polarisation may be far too large.", "r²SCAN puts Eu's filled 4f levels too high, which narrows the gap of a compound of divalent Eu or closes it, and its volume can be 5% too small. It also binds trivalent Eu too weakly, by about 0.6 eV for each Eu atom beyond its usual error, in our test against measurement.", "r²SCAN can choose the wrong magnetic order in a metal."], "caution": "Some of these results are doubtful; see the notes after them.", "structure": {"cell": {"a": 4.02, "c": 24.631}, "sites": [["Eu", "4e", 0, 0, 0.1487], ["Cu", "4d", 0, 0.5, 0.25], ["Cu", "8g", 0, 0.5, 0.0523], ["P", "2a", 0, 0, 0], ["P", "4e", 0, 0, 0.302], ["P", "4e", 0, 0, 0.3953]], "relaxed_in": "r²SCAN", "starting_structure": "a measured one from the Crystallography Open Database"}, "values": {"magnetic_order": "ferromagnetic", "kind_of_order_is_decided_in_this_method": false, "net_moment_μB_per_formula_unit": 13.59, "magnetisation_T": 0.8, "site_moments_μB": {"Eu": 6.72, "P2": -0.03}, "spin_polarisation_at_fermi_level_percent": 38, "list_of_orders": [{"order": "parallel spins", "energy_meV_per_magnetic_atom": 0}, {"order": "spins opposed in none of the Eu–Eu pairs at 4.02 Å, none at 5.75 Å and all at 7.32 Å", "energy_meV_per_magnetic_atom": 1.5}, {"order": "spins opposed in none of the Eu–Eu pairs at 4.02 Å, all at 5.75 Å and none at 7.32 Å", "energy_meV_per_magnetic_atom": 2.8}, {"order": "spins opposed in none of the Eu–Eu pairs at 4.02 Å, all at 5.75 Å and all at 7.32 Å", "energy_meV_per_magnetic_atom": 2.8}, {"order": "spins opposed in all of the Eu–Eu pairs at 4.02 Å, half at 5.75 Å and none at 7.32 Å", "energy_meV_per_magnetic_atom": 8.9}]}, "ground_state": {"method": "r²SCAN", "program": "dft", "energy_above_hull_meV_per_atom": 0}, "notes_on_the_results": {"notes": ["By their coarse meshes of k-points, the list's energies can be several meV off.", "The magnetic order is undecided, since the lowest states are too close to rank with confidence. One of them has opposed spins and no net moment, and the values are for another.", "This is the lowest state found from nine collinear starts. The list's distances and energies, per Eu, are from rougher runs with fewer k-points, on the structure relaxed from parallel spins. With the full k-points, and relaxed only where that promised a gain, the best other state lies 1.3 meV per Eu higher. The list leaves out further states, from +9.0 up."]}}